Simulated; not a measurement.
{"material": "CaSi₂ on AlN(000-1)", "family": "contacts to nitride semiconductors", "design": {"semiconductor": "AlN", "face": "(000-1)", "contact": "CaSi2"}, "name": "CaSi₂ on AlN(000-1)", "semiconductor": "AlN", "semiconductor_face": "(000-1)", "contact": "CaSi2", "contact_structure": "CaSi₂ type", "contact_space_group": "R-3m", "spin": "none, so any magnetic order is left out", "terminating_element": null, "segregated_element": null, "method": "Periodic cells of alternating semiconductor and contact, each with two interfaces and its own orientation of the contact, which takes the strain. The learned potential PET-MAD chose each cell's endings and arrangement. Our DFT code then relaxed all but the semiconductor's middle in r²SCAN (PAW, 480 eV). A barrier joins r²SCAN's Fermi level to the bulk's HSE06 band edges through the electrostatic potential in that middle, with spin–orbit coupling in the valence edge. It is the named face's, and the interface energy is the mean of that face's and the opposite one's. The interface energy is against the bulk semiconductor and the strained contact, whose strain energy is the learned potential's, at the chemical potentials given, which are in the middle of any range that is left free, and against the pure element for any added atoms. That with no reservoir has each cell at the potentials that favour it least, of those that the two crystals allow. A relaxation has settled once its forces are under 0.12 eV/Å and the next step promises under 0.03 eV, or once they are under 0.35 eV/Å and two steps have gained under 0.03 eV.", "check_against_measurements": {"summary": "This method failed its comparison with measurements on such contacts. Against published electron barriers of 13 contacts on GaN and AlN, it was 1.16 eV off (root mean square), though studies of n-type and p-type layers differ by more than that among themselves. Within one study, the difference between two contacts was 1.00 eV off, which is worse than the 0.42 eV of predicting none. AlGaN₂, BN, most compounds and interface energies are unchecked. That comparison came before the search was made to favour stoichiometric faces, and a rerun of most of its cases was still worse than predicting none. The calculated gaps of GaN and AlN are 3.15 and 5.61 eV, against a measured 3.43 (Liu et al., MRS Proceedings) and 6.02 (Physical Review B 82, 075208, 2010). So these values are this method's, and aren't known to be a real contact's.", "properties": {}}, "notes": ["with one cell, the barrier is that of the arrangement found, and another search could give a different one", "on this polar face the barrier is rough, as the potential's slope in the semiconductor's middle is followed in a straight line to the face", "every interface is clean and at 0 K; the search lets the outer 3 to 4 Å of each crystal mix, which for a reactive metal can take up most or all of the contact, as that may be only 11 Å thick", "the search is short and can miss the lowest arrangement, and the barriers have no image lowering or band bending", "the k-mesh is shifted to leave out the zone's centre, so states at a band's very edge aren't sampled; a negative barrier means that the Fermi level lies in the band, and its size is rough", "VASP supplied the band edges' small steps from the k-mesh to the true extrema, and the spin–orbit shift", "in choosing the cells, any more or less N than a stoichiometric face has was priced at whichever end of the semiconductor's range of chemical potentials favours it least", "the search could add or remove outer atoms, so the element that meets the contact needn't be the one that usually ends this face"], "electron_barrier_eV": 1.84, "hole_barrier_eV": 3.76, "hse06_band_gap_eV": 5.61, "interface_energy_J_per_m2": 1.38, "interface_energy_with_no_reservoir_J_per_m2": 1.52, "values_are": "means over the cells", "cells_without_a_result": 0, "barrier_standard_error_eV": 0.27, "barrier_standard_error_is": "from the 0.27 eV by which such a contact's cells usually scatter", "chemical_potentials_against_the_elements_eV": {"Al": -1.63, "N": -1.63, "Ca": -0.65, "Si": -0.32}, "cells": [{"contact_face": "(0001)", "contact_strains_percent": [6.2, 6.2], "area_angstrom2": 58.5, "formula": "Al63Ca17N63Si31", "electron_barrier_eV": 1.84, "hole_barrier_eV": 3.76, "interface_energy_J_per_m2": 1.38, "rough_electron_barrier_at_the_opposite_face_eV": 2.41, "k_mesh": [4, 4, 1], "largest_force_eV_per_angstrom": 0.1, "relaxation_settled": true, "thickest_mixed_layer_angstrom": 0.0, "contact_atoms": 48, "contact_atoms_over_3.6_angstrom_from_the_semiconductors": 36, "structure_from_the_learned_potential": {"lattice_angstrom": [[6.212, 5.38, 0.0], [-7.765, 2.69, 0.0], [-1.561, 2.71, 41.883]], "species": ["Ca", "Ca", "Ca", "Ca", "Si", "Si", "Si", "Si", "Si", "Si", "Si", "Al", "Al", "Al", "Al", "Al", "Al", "Al", "N", "N", "N", "N", "N", "N", "N", "Al", "Al", "Al", "Al", "Al", "Al", "Al", "N", "N", "N", "N", "N", "N", "N", "Al", "Al", "Al", "Al", "Al", "Al", "Al", "N", "N", "N", "N", "N", "N", "N", "Al", "Al", "Al", "Al", "Al", "Al", "Al", "N", "N", "N", "N", "N", "N", "N", "Al", "Al", "Al", "Al", "Al", "Al", "Al", "N", "N", "N", "N", "N", "N", "N", "Al", "Al", "Al", "Al", "Al", "Al", "Al", "N", "N", "N", "N", "N", "N", "N", "Al", "Al", "Al", "Al", "Al", "Al", "Al", "N", "N", "N", "N", "N", "N", "N", "Al", "Al", "Al", "Al", "Al", "Al", "Al", "N", "N", "N", "N", "N", "N", "N", "Al", "Al", "Al", "Al", "Al", "Al", "Al", "N", "N", "N", "N", "N", "N", "N", "Ca", "Ca", "Ca", "Ca", "Ca", "Si", "Si", "Si", "Si", "Si", "Si", "Si", "Si", "Ca", "Ca", "Ca", "Ca", "Si", "Si", "Si", "Si", "Si", "Si", "Si", "Si", "Ca", "Ca", "Ca", "Ca", "Si", "Si", "Si", "Si", "Si", "Si", "Si", "Si"], "cartesian_positions_angstrom": [[1.529, 1.748, -14.859], [0.809, 5.769, -14.856], [-2.306, 3.133, -14.85], [4.664, 4.445, -14.831], [-4.646, 2.653, -12.811], [-1.354, 5.273, -12.788], [2.173, 3.868, -12.798], [-0.793, 1.508, -12.778], [-3.764, 5.005, -12.664], [-0.908, 7.626, -12.668], [3.155, 6.084, -12.658], [1.599, 2.78, -10.274], [-0.101, 5.374, -10.269], [-1.493, 2.608, -10.262], [-4.658, 2.688, -10.267], [0.025, 0.018, -10.212], [-3.104, 5.348, -10.211], [3.082, 5.395, -10.207], [0.003, 3.587, -9.708], [-6.185, 3.656, -9.705], [1.478, 6.262, -9.702], [-3.056, 3.526, -9.7], [3.135, 3.609, -9.622], [-1.588, 6.29, -9.623], [-1.544, 0.862, -9.616], [0.001, 3.587, -7.754], [-6.203, 3.61, -7.758], [1.529, 6.272, -7.757], [-3.091, 3.568, -7.755], [3.111, 3.592, -7.719], [-1.56, 6.278, -7.719], [-1.55, 0.891, -7.715], [-4.659, 2.689, -7.201], [1.55, 2.7, -7.176], [-1.542, 2.688, -7.175], [-0.008, 5.372, -7.176], [-3.108, 5.362, -7.173], [3.092, 5.389, -7.173], [-7.747, 2.696, -7.173], [-4.658, 2.69, -5.274], [-3.106, 5.373, -5.26], [-1.549, 2.691, -5.261], [0.0, 5.377, -5.262], [0.007, 0.002, -5.259], [1.552, 2.691, -5.261], [3.101, 5.384, -5.26], [-6.207, 3.588, -4.689], [3.106, 3.587, -4.691], [-3.107, 3.581, -4.689], [-1.554, 6.275, -4.691], [-1.552, 0.895, -4.691], [0.0, 3.586, -4.684], [1.549, 6.279, -4.689], [-6.212, 3.586, -2.781], [3.106, 3.586, -2.781], [-3.106, 3.586, -2.781], [-1.553, 6.276, -2.781], [-1.553, 0.897, -2.781], [0.0, 3.586, -2.781], [1.553, 6.276, -2.781], [-4.659, 2.69, -2.193], [-3.106, 5.38, -2.193], [-1.553, 2.69, -2.193], [0.0, 5.38, -2.193], [0.0, 0.0, -2.193], [1.553, 2.69, -2.193], [3.106, 5.38, -2.193], [-4.659, 2.69, -0.294], [-3.106, 5.38, -0.294], [-1.553, 2.69, -0.294], [0.0, 5.38, -0.294], [0.0, 0.0, -0.294], [1.553, 2.69, -0.294], [3.106, 5.38, -0.294], [-6.212, 3.586, 0.294], [3.106, 3.586, 0.294], [-3.106, 3.586, 0.294], [-1.553, 6.276, 0.294], [-1.553, 0.897, 0.294], [0.0, 3.586, 0.294], [1.553, 6.276, 0.294], [-6.212, 3.586, 2.193], [3.106, 3.586, 2.193], [-3.106, 3.586, 2.193], [-1.553, 6.276, 2.193], [-1.553, 0.897, 2.193], [0.0, 3.586, 2.193], [1.553, 6.276, 2.193], [-4.659, 2.69, 2.781], [-3.106, 5.38, 2.781], [-1.553, 2.69, 2.781], [0.0, 5.38, 2.781], [0.0, 0.0, 2.781], [1.553, 2.69, 2.781], [3.106, 5.38, 2.781], [-4.656, 2.691, 4.672], [-3.101, 5.379, 4.671], [-1.552, 2.688, 4.672], [-0.0, 5.383, 4.671], [-0.002, -0.003, 4.671], [1.554, 2.69, 4.676], [3.105, 5.38, 4.672], [-6.215, 3.58, 5.276], [3.113, 3.586, 5.275], [-3.102, 3.587, 5.284], [-1.552, 6.276, 5.293], [-1.554, 0.893, 5.284], [-0.003, 3.592, 5.275], [1.551, 6.278, 5.284], [3.118, 3.588, 7.154], [-0.007, 3.596, 7.154], [-6.216, 3.576, 7.154], [1.549, 6.287, 7.167], [-3.094, 3.584, 7.167], [-1.56, 0.888, 7.167], [-1.553, 6.276, 7.182], [1.553, 2.689, 7.718], [3.089, 5.377, 7.781], [-1.542, 2.676, 7.781], [-4.652, 2.705, 7.781], [-3.1, 5.373, 7.801], [6.204, 5.377, 7.802], [0.003, 5.387, 7.802], [1.555, 2.69, 9.558], [-4.632, 2.759, 9.658], [3.036, 5.366, 9.658], [-1.504, 2.634, 9.658], [-3.12, 5.342, 9.682], [-0.023, 0.033, 9.683], [0.043, 5.384, 9.684], [-6.222, 3.616, 10.321], [3.086, 3.562, 10.321], [0.032, 3.58, 10.322], [-3.028, 3.555, 10.37], [-1.619, 0.846, 10.371], [1.543, 6.359, 10.37], [-1.553, 6.276, 10.439], [4.507, 4.455, 12.051], [-1.453, 4.361, 12.05], [0.057, 7.322, 12.051], [-3.104, 1.79, 12.156], [1.554, 2.691, 12.186], [-4.655, 3.612, 14.223], [2.304, 4.915, 14.221], [-0.751, 2.221, 14.223], [-1.55, 6.272, 14.362], [0.797, 6.737, 15.156], [4.633, 5.385, 15.153], [-2.328, 4.005, 15.158], [1.553, 2.686, 15.217], [2.328, 4.942, 17.278], [-1.556, 6.266, 17.325], [-0.794, 2.22, 17.28], [-4.641, 3.568, 17.281], [0.004, 4.464, 19.185], [-3.89, 5.817, 19.186], [-3.104, 1.781, 19.195], [-6.982, 3.132, 19.185], [-2.329, 4.026, 19.913], [1.554, 2.678, 19.917], [0.775, 6.71, 19.914], [4.663, 5.366, 19.913], [-4.657, 3.572, 21.831], [-0.777, 2.228, 21.83], [-1.552, 6.263, 21.833], [2.332, 4.919, 21.831], [0.001, 4.468, 23.945], [-3.885, 5.816, 23.947], [-3.106, 1.781, 23.954], [-6.986, 3.129, 23.946], [-4.661, 3.579, 24.887], [-0.775, 2.228, 24.885], [-1.555, 6.265, 24.883], [2.325, 4.915, 24.886]]}, "structure_relaxed_in_r2scan": {"lattice_angstrom": [[6.212, 5.38, 0.0], [-7.765, 2.69, 0.0], [-1.581, 2.694, 41.932]], "species": ["Ca", "Ca", "Ca", "Ca", "Si", "Si", "Si", "Si", "Si", "Si", "Si", "Al", "Al", "Al", "Al", "Al", "Al", "Al", "N", "N", "N", "N", "N", "N", "N", "Al", "Al", "Al", "Al", "Al", "Al", "Al", "N", "N", "N", "N", "N", "N", "N", "Al", "Al", "Al", "Al", "Al", "Al", "Al", "N", "N", "N", "N", "N", "N", "N", "Al", "Al", "Al", "Al", "Al", "Al", "Al", "N", "N", "N", "N", "N", "N", "N", "Al", "Al", "Al", "Al", "Al", "Al", "Al", "N", "N", "N", "N", "N", "N", "N", "Al", "Al", "Al", "Al", "Al", "Al", "Al", "N", "N", "N", "N", "N", "N", "N", "Al", "Al", "Al", "Al", "Al", "Al", "Al", "N", "N", "N", "N", "N", "N", "N", "Al", "Al", "Al", "Al", "Al", "Al", "Al", "N", "N", "N", "N", "N", "N", "N", "Al", "Al", "Al", "Al", "Al", "Al", "Al", "N", "N", "N", "N", "N", "N", "N", "Ca", "Ca", "Ca", "Ca", "Ca", "Si", "Si", "Si", "Si", "Si", "Si", "Si", "Si", "Ca", "Ca", "Ca", "Ca", "Si", "Si", "Si", "Si", "Si", "Si", "Si", "Si", "Ca", "Ca", "Ca", "Ca", "Si", "Si", "Si", "Si", "Si", "Si", "Si", "Si"], "cartesian_positions_angstrom": [[1.519, 1.746, -14.895], [0.825, 5.794, -14.891], [-2.335, 3.182, -14.891], [4.634, 4.455, -14.842], [-4.614, 2.681, -12.797], [-1.353, 5.325, -12.796], [2.189, 3.863, -12.837], [-0.864, 1.508, -12.81], [-3.806, 5.036, -12.643], [-0.899, 7.68, -12.674], [3.067, 6.043, -12.662], [1.614, 2.776, -10.333], [-0.103, 5.373, -10.318], [-1.499, 2.599, -10.313], [-4.648, 2.686, -10.29], [0.033, 0.002, -10.218], [-3.128, 5.345, -10.22], [3.083, 5.404, -10.23], [0.007, 3.579, -9.727], [-6.178, 3.655, -9.7], [1.473, 6.262, -9.69], [-3.051, 3.524, -9.685], [3.126, 3.621, -9.612], [-1.595, 6.275, -9.619], [-1.536, 0.858, -9.614], [0.004, 3.583, -7.794], [-6.199, 3.61, -7.782], [1.526, 6.27, -7.778], [-3.086, 3.564, -7.774], [3.108, 3.595, -7.735], [-1.561, 6.271, -7.737], [-1.545, 0.889, -7.734], [-4.657, 2.689, -7.19], [1.549, 2.699, -7.168], [-1.536, 2.687, -7.167], [-0.008, 5.366, -7.17], [-3.112, 5.362, -7.162], [3.094, 5.394, -7.162], [-7.744, 2.691, -7.165], [-4.658, 2.689, -5.282], [-3.107, 5.372, -5.266], [-1.547, 2.691, -5.271], [0.0, 5.374, -5.272], [0.009, 0.001, -5.268], [1.55, 2.691, -5.271], [3.101, 5.384, -5.266], [-6.206, 3.588, -4.679], [3.106, 3.587, -4.68], [-3.105, 3.58, -4.679], [-1.553, 6.274, -4.681], [-1.55, 0.896, -4.681], [0.001, 3.586, -4.673], [1.548, 6.278, -4.679], [-6.212, 3.586, -2.781], [3.106, 3.586, -2.781], [-3.106, 3.586, -2.781], [-1.553, 6.276, -2.781], [-1.553, 0.897, -2.781], [0.0, 3.586, -2.781], [1.553, 6.276, -2.781], [-4.659, 2.69, -2.193], [-3.106, 5.38, -2.193], [-1.553, 2.69, -2.193], [0.0, 5.38, -2.193], [0.0, 0.0, -2.193], [1.553, 2.69, -2.193], [3.106, 5.38, -2.193], [-4.659, 2.69, -0.294], [-3.106, 5.38, -0.294], [-1.553, 2.69, -0.294], [0.0, 5.38, -0.294], [0.0, 0.0, -0.294], [1.553, 2.69, -0.294], [3.106, 5.38, -0.294], [-6.212, 3.586, 0.294], [3.106, 3.586, 0.294], [-3.106, 3.586, 0.294], [-1.553, 6.276, 0.294], [-1.553, 0.897, 0.294], [0.0, 3.586, 0.294], [1.553, 6.276, 0.294], [-6.212, 3.586, 2.193], [3.106, 3.586, 2.193], [-3.106, 3.586, 2.193], [-1.553, 6.276, 2.193], [-1.553, 0.897, 2.193], [0.0, 3.586, 2.193], [1.553, 6.276, 2.193], [-4.659, 2.69, 2.781], [-3.106, 5.38, 2.781], [-1.553, 2.69, 2.781], [0.0, 5.38, 2.781], [0.0, 0.0, 2.781], [1.553, 2.69, 2.781], [3.106, 5.38, 2.781], [-4.658, 2.69, 4.679], [-3.102, 5.378, 4.678], [-1.552, 2.688, 4.679], [-0.0, 5.383, 4.678], [-0.002, -0.003, 4.678], [1.553, 2.689, 4.684], [3.105, 5.38, 4.679], [-6.215, 3.581, 5.269], [3.112, 3.586, 5.269], [-3.103, 3.586, 5.275], [-1.553, 6.276, 5.28], [-1.554, 0.894, 5.276], [-0.003, 3.591, 5.269], [1.552, 6.278, 5.276], [3.118, 3.587, 7.165], [-0.007, 3.594, 7.166], [-6.216, 3.575, 7.166], [1.55, 6.288, 7.176], [-3.093, 3.582, 7.175], [-1.562, 0.886, 7.176], [-1.553, 6.275, 7.182], [1.553, 2.689, 7.702], [3.088, 5.376, 7.764], [-1.542, 2.674, 7.764], [-4.651, 2.706, 7.764], [-3.098, 5.373, 7.777], [6.203, 5.374, 7.777], [0.001, 5.388, 7.777], [1.553, 2.688, 9.56], [-4.631, 2.757, 9.669], [3.033, 5.368, 9.669], [-1.507, 2.63, 9.669], [-3.116, 5.342, 9.68], [-0.025, 0.026, 9.68], [0.037, 5.387, 9.681], [-6.227, 3.612, 10.278], [3.09, 3.558, 10.278], [0.032, 3.584, 10.277], [-3.025, 3.557, 10.332], [-1.617, 0.839, 10.333], [1.538, 6.359, 10.331], [-1.553, 6.275, 10.387], [4.503, 4.448, 12.069], [-1.446, 4.36, 12.072], [0.052, 7.322, 12.075], [-3.108, 1.79, 12.238], [1.558, 2.683, 12.201], [-4.659, 3.62, 14.198], [2.283, 4.918, 14.191], [-0.75, 2.221, 14.195], [-1.554, 6.267, 14.34], [0.851, 6.746, 15.123], [4.662, 5.404, 15.126], [-2.298, 4.003, 15.143], [1.596, 2.702, 15.191], [2.35, 4.951, 17.284], [-1.526, 6.276, 17.328], [-0.765, 2.231, 17.288], [-4.619, 3.578, 17.285], [0.035, 4.477, 19.184], [-3.85, 5.831, 19.18], [-3.07, 1.794, 19.187], [-6.952, 3.143, 19.182], [-2.36, 4.023, 19.925], [1.522, 2.677, 19.928], [0.748, 6.713, 19.921], [4.629, 5.367, 19.925], [-4.677, 3.572, 21.86], [-0.801, 2.228, 21.857], [-1.572, 6.265, 21.849], [2.307, 4.924, 21.859], [-0.033, 4.468, 23.957], [-3.906, 5.819, 23.958], [-3.133, 1.78, 23.976], [-7.016, 3.124, 23.96], [-4.675, 3.582, 24.927], [-0.796, 2.226, 24.924], [-1.568, 6.265, 24.917], [2.304, 4.919, 24.921]]}}], "notes_on_the_results": {"notes": ["the search could add or remove atoms at the chemical potentials given, as if from a reservoir, and the interface energy includes what that gained; had the two crystals been their only source, with pure elements left over, the same cells would give 1.52 J/m², or less if those elements reacted in turn"]}, "run_times": ["structure search with the learned potential PET-MAD (174 atoms): 976 s on 16 vCPUs (AMD EPYC).", "r²SCAN relaxation in our DFT code (174 atoms): 144 s on 16 vCPUs (Intel Xeon).", "r²SCAN single point in our DFT code (174 atoms): 621 s on 16 vCPUs (Intel Xeon)."]}